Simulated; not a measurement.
{"formula": "Rb2ScPaSe4", "space_group": "P2/m", "property": "plasma frequency and Fermi velocity", "method": {"name": "r²SCAN+rVV10", "program": "The DFT code and BoltzTraP2 26.3.1", "known_error": "In our tests on 28 metals, its plasma frequencies missed the measured ones by 13% in the median and were mostly too high, most of all in the magnets Fe and FeSn, at 1.7 and 2.6 times the measured."}, "notes": ["BoltzTraP2 interpolated the bands from 2625 irreducible k-points. The sums over the Fermi surface are at 300 K, without spin–orbit coupling. The plasma frequency is Drude's, unscreened. All electrons are taken to have one mean free path λ, which isn't calculated. Correlations that make electrons heavier are left out.", "In reality an actinide's 5f bands are much changed by spin–orbit coupling and by correlation, which are left out, so these figures are only a rough guide wherever those bands reach the Fermi level.", "These are the figures of the magnetic order that is given, and can change much with that order.", "The remaining notes are on the crystal's structure and ground state.", "Few compounds of Pa have been made, so a missing competing phase is likelier than usual.", "A partly filled 5f shell has several states in r²SCAN, and a calculation can end in one that is up to 0.1 eV per atom above the lowest, with another gap and another ranking of the magnetic orders.", "r²SCAN puts the filled 5f levels of protactinium too high and the empty ones too low, which can close a gap.", "r²SCAN+rVV10 can give a metal moments that are too large, or that the real one lacks, and can choose the wrong order."], "caution": "Some of these results are doubtful; see the notes after them.", "structure": {"cell": {"a": 7.13, "b": 4.068, "c": 8.305, "beta": 106.1}, "sites": [["Rb", "1a", 0, 0, 0], ["Rb", "1e", 0.5, 0.5, 0], ["Sc", "1f", 0, 0.5, 0.5], ["Pa", "1g", 0.5, 0, 0.5], ["Se", "2m", 0.2201, 0, 0.6923], ["Se", "2n", 0.2528, 0.5, 0.2981]], "relaxed_in": "r²SCAN+rVV10", "starting_structure": "a calculated one from the Alexandria database"}, "values": {"plasma_frequency_eV": 1.06, "rms_fermi_velocity_1e5_m_per_s": 1.88, "resistivity_times_mean_free_path_1e-16_ohm_m2": 84.8, "lowest_plasma_frequency_eV": 0.13, "highest_plasma_frequency_eV": 1.52, "resistivity_times_mean_free_path_along_best_axis_1e-16_ohm_m2": 44.7, "resistivity_times_mean_free_path_along_worst_axis_1e-16_ohm_m2": null}, "ground_state": {"method": "r²SCAN+rVV10", "program": "dft", "energy_above_hull_meV_per_atom": 32, "magnetic_order": "antiferromagnetic"}, "notes_on_the_results": {"notes": ["The plasma frequency is 1.52 eV along a, 1.02 along b and 0.13 normal to the ab plane, with a root mean square of 1.06. On their own k-mesh, these sums have 0.35 states per eV and atom at the Fermi level.", "The resistivity times λ is 44.7 × 10⁻¹⁶ Ω m² along a, 77.8 along b and 5000 normal to the ab plane, with a harmonic mean of 84.8. A product of over 999 isn't given as a value, since it is only rough, and the k-mesh's noise can make it far too low.", "A plasma frequency under 0.2 eV may be mostly the k-mesh's noise.", "The remaining notes are on the crystal's structure and ground state.", "The ground state's moments on protactinium are the spins alone, without the orbital moments that spin–orbit coupling brings. The real moments on protactinium, and their order, may be quite different, or they may vanish.", "Spin–orbit coupling takes the ground state's density of states at the Fermi level from 0.38 to 0.46 per eV per atom."]}, "run_times": {"this_property": ["r²SCAN+rVV10 single point with band energies, 13 runs (16 atoms, 180 k-points, spin-polarised): from 39 s (bands at 52 k-points) to 3.7 min (bands at 656 k-points) on 16 vCPUs, summing to 33 min.", "BoltzTraP2, band interpolation and Boltzmann transport, 5 runs (16 atoms, 12 bands): from 2 s (126 irreducible k-points) to 38 s (2,625 irreducible k-points) on 4 vCPUs (AMD EPYC), summing to 51 s.", "Together these used 8.8 vCPU-hours."]}}